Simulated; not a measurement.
{"formula": "GeO2", "space_group": "P4_2/mnm", "property": "quasiparticle band gap", "method": {"name": "G₀W₀ from r²SCAN, without phonons or spin–orbit coupling, but for the values that name the coupling", "program": "dft", "known_error": "In our tests on 25 oxides such as SnO₂, CaO and LaAlO₃, G₀W₀ from r²SCAN missed 12 measured band gaps by 0.4 eV on average, either way, and lay 0.3 above 13 edges of absorption."}, "notes": ["For the gap with spin–orbit coupling, each band edge is moved as the coupling moves it in r²SCAN.", "Excitons absorb light below this gap: by some tens of meV in a covalent semiconductor, by up to several tenths of an eV in an oxide, and by 1 to 4 eV where molecular ions or separate groups, such as NO₂⁻ or VO₄³⁻, hold them.", "The DFT code gives the quasiparticle levels, and our own scripts extrapolate them in plane waves and k-points and interpolate them onto a denser mesh of k-points."], "structure": {"cell": {"a": 4.411, "c": 2.87}, "sites": [["Ge", "2a", 0, 0, 0], ["O", "4f", 0.306, 0.306, 0]], "relaxed_in": "r²SCAN", "starting_structure": "a calculated one from the Materials Project"}, "values": {"band_gap_eV": 4.4, "gap_type": "direct", "valence_top_at": "Γ", "conduction_bottom_at": "Γ", "least_direct_gap_eV": 4.4, "numerical_error_eV": 0.06, "quasiparticle_weight_at_valence_top": 0.79, "quasiparticle_weight_at_conduction_bottom": 0.84, "gap_between_the_same_states_in_r²SCAN_eV": 2.51, "gap_between_the_same_states_with_bare_exchange_eV": 12.8, "band_gap_with_spin_orbit_eV": 4.4, "least_direct_gap_with_spin_orbit_eV": 4.4}, "measured": ["The measured band gap is 4.68 eV, at 10 K, by optical absorption, taken here to be of the form with space group P4_2/mnm (quoted by Niedermeier et al., arXiv:2011.08928, 2020).", "A measured gap includes the effects of vibrations and of spin–orbit coupling, which usually narrow it, and an optical one is lower again by the exciton's binding. Where the gap is indirect, a value that isn't said to be direct or indirect may be the lowest direct gap.", "Measured: band gap 4.6 eV (rutile, single crystal, spectroscopic ellipsometry).", "Measured: band gap 4.68 eV (rutile).", "Measured: band gap 4.68 eV (rutile, 10 K, optical absorption)."], "ground_state": {"method": "r²SCAN", "program": "dft", "energy_above_hull_meV_per_atom": 0, "band_gap_eV": 2.51, "magnetic_order": "none"}, "notes_on_the_results": {"notes": ["On 175 k-points, with the screening and the empty bands cut off at 100 eV, G₀W₀'s gap is an unconverged 4.15 eV. Extrapolating the mesh, from 54 and 175 points, changes that by −0.01 eV. Extrapolating the basis, by runs with harder PAW files and cutoffs of up to 400 eV on a coarser mesh, and by a remainder that is fitted to higher cutoffs in small cells, changes it by +0.26 eV. The numerical error is about ±0.06 eV, mostly from the basis.", "Spin–orbit coupling changes r²SCAN's gap by under 0.02 eV.", "The remaining notes are on the crystal's structure and ground state.", "The crystal's relaxation began in space group Pnnm with 6 atoms in the primitive cell, and ended within 0.03 Å of the higher symmetry of space group P4_2/mnm."]}, "run_times": {"this_property": ["G₀W₀@r²SCAN quasiparticle energies with their ground state, 6 runs (6 atoms): from 4 s (8 k-points, 153 bands, 100 eV screening cutoff) to 32 s (8 k-points, 1,040 bands, 400 eV screening cutoff) on 4 vCPUs (AMD EPYC), summing to 86 s.", "r²SCAN single point with band energies (6 atoms, 160 k-points, bands at 34 k-points): 3 s on 4 vCPUs (AMD EPYC).", "r²SCAN+SOC single point with band energies (6 atoms, 160 k-points, with a search for the band edges over many further k-points): 5 s on 16 vCPUs (AMD EPYC).", "Together these used 7.3 vCPU-minutes."]}}